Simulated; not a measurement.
{"formula": "SbAsSe3", "space_group": "Pnma", "property": "point defect", "of": {"defect": "Se on Sb's site"}, "method": {"name": "r²SCAN+rVV10 supercell at one k-point, searched from several starting structures in PBEsol, corrected for its size, and set against HSE06's band edges", "program": "VASP 6.6.1, with our DFT code for the band edges and the permittivity, and pydefect 0.10.1 for the correction"}, "notes": ["Charges from +1 to −1 were calculated, in a supercell of 60 atoms whose images lie 9.6 Å apart. There, at one mean-value k-point, away from Γ, VASP relaxed eleven defect structures with PBEsol, and then, with r²SCAN+rVV10, the best at each charge that the defect held. A relaxation stops, often at its first step in the second functional, once it is predicted to gain under 4 meV more in the first or 8 meV in the second, and that gain is counted. One that runs out of steps may have up to 50 meV left. The size correction (after Kumagai and Oba) uses a static permittivity of 23 to 132 by axis.", "Only the nearest neighbours are listed, so longer bonds may be left out.", "The remaining notes are on the crystal's structure and ground state.", "Without spin–orbit coupling, a narrow gap in r²SCAN+rVV10 of a compound of Sb, Te, Hg or Tl can be too wide as well as too narrow."], "values": {"host_band_gap_eV": 0.93, "stable_charges": [1, -1], "transition_levels": [{"charges": "+1/-1", "above_valence_band_eV": 0.42, "below_conduction_band_eV": 0.52}], "formation_energy_with_fermi_level_at_valence_band_top_eV": {"+1": 0.48, "0": 1.03, "-1": 1.31}, "formation_energy_with_fermi_level_in_mid_gap_eV": 0.85, "growth_for_these_energies": {"favours_the_defect": "most", "chemical_potentials_from_elements_at_0_K_eV": {"Se": -0.01, "Sb": -0.71}, "in_equilibrium_with": ["the phases into which the crystal would decompose, in its place", "solid Sb₂Se₃ from the Materials Project", "solid SbSe₂ (structure by analogy)"]}, "opposite_growth": {"chemical_potentials_from_elements_at_0_K_eV": {"Se": -0.23, "Sb": -0.38}, "in_equilibrium_with": ["the phases into which the crystal would decompose, in its place", "elemental As", "solid As₂Se₃ from the Materials Project", "solid Sb₂Se₃ from the Materials Project"], "adds_to_formation_energy_eV": 0.55}, "capture_of_a_carrier": {"charge_before": 0, "captures": "hole", "zero_phonon_line_eV": 0.55, "relaxation_energy_eV": 0.2, "mean_phonon_energy_meV": 10, "huang_rhys_factor": 20.2, "classical_barrier_to_nonradiative_capture_eV": 0.14, "emission_peak_if_radiative_eV": 0.34, "emission_width_at_300_K_eV": 0.24}}, "structure": {"cell": {"a": 9.62, "b": 3.872, "c": 13.866}, "sites": [["Sb", "4c", 0.0293, 0.25, 0.1361], ["As", "4c", 0.1468, 0.25, 0.555], ["Se", "4c", 0.1656, 0.25, 0.9725], ["Se", "4c", 0.2991, 0.25, 0.7099], ["Se", "4c", 0.5023, 0.25, 0.1199]], "relaxed_in": "r²SCAN+rVV10", "starting_structure": "a calculated one from the Alexandria database"}, "ground_state": {"method": "r²SCAN+rVV10", "program": "our DFT code", "energy_above_hull_meV_per_atom": 14, "magnetic_order": "none"}, "notes_on_the_results": {"notes": ["Aligned by the mean electrostatic potential, HSE06's valence-band top lies 0.14 eV below r²SCAN+rVV10's, and its conduction-band bottom 0.14 eV above r²SCAN+rVV10's, whose gap is 0.65 eV with the supercell's settings. These values leave out spin–orbit coupling, which narrows the ground state's gap by 0.03 eV. Unless it is said below, a deep level stays put while those edges move, so its depth changes by that edge's shift.", "The level (+1/−1) takes more than one electron at once (negative U), and there the charge 0 lies 0.13 eV higher.", "At a charge of +1, it has 5 Se at 2.42 to 3.12 Å, where Sb had 5 Se at 2.62 to 3.09 Å, and lies 0.5 Å off the site. At a charge of −1, it has 3 Se at 2.36 to 3.23 Å, where Sb had 5 Se at 2.62 to 3.09 Å (of which 2 Se are now 3.34 to 3.40 Å away), and lies 0.4 Å off the site.", "These energies put the crystal 14 meV per atom above its competing phases of other formulas, which is within the functional's error, so it is taken as level with them, which narrows the chemical potentials' range or fixes them.", "At a charge of 0 the defect can capture a hole from the valence-band top, which frees 0.55 eV. The atoms then move, by 8.3 amu^½ Å in mass-weighted distance, and give 0.20 eV to phonons, so the emission peaks at 0.34 eV. Of that relaxation, 0.04 eV is the correction for the cell's size, mostly for the ions' polarisation beyond it. The motion and its forces are only those within the cell. By the forces that set off that motion, the phonons' mean energy is 10 meV, and so the Huang–Rhys factor is 20. That makes the band 0.11 eV wide at half its height in the cold, and 0.24 eV at 300 K. The two states' parabolas cross 0.14 eV up, which is the classical barrier to capture without light. Any error in HSE06's gap passes into these energies. This capture is at the level (+1/0), 0.55 eV above the valence-band top and 0.38 eV below the conduction-band bottom. That isn't among the levels above, since the state at a charge of 0 misses being stable by 0.13 eV where it comes nearest. In that state, with one unpaired electron and 55% of the atoms' spin on two Se, it has 3 Se at 2.35 to 3.23 Å, where Sb had 5 Se at 2.62 to 3.09 Å (of which 2 Se are now 3.17 to 3.31 Å away), and lies 0.4 Å off the site. Stiff modes rule the phonons' mean energy, so the Huang–Rhys factor is a lower bound. In our tests in GaN, this method's emission peaks were 0.15 to 0.9 eV too low."], "on_the_method": {"known_error": "This sort of defect wasn't checked systematically, but donors' levels deeper than 0.1 eV were 0.4 eV from measured ones on average, and anion vacancies' 0.6 eV; formation energies were 0.5 eV off for Schottky and Frenkel pairs, nearly all in halides, and a like calculation of neutral oxygen vacancies was 0.8 eV off."}}, "run_times": {"this_property": ["Our DFT code, r²SCAN single point, 2 runs (20 atoms): 14 s (20 k-points) and 42 s (72 k-points) on 4 vCPUs.", "Our DFT code, r²SCAN single point with band energies (20 atoms, 48 k-points, bands at 75 k-points): 3 s on one H100 GPU.", "Our DFT code, r²SCAN single point with band energies, 4 runs (20 atoms, 48 k-points): from 17 s (bands at 17 k-points) to 67 s (bands at 24 k-points) on 4 vCPUs, summing to 2.1 min.", "Our DFT code, HSE06 single point with band energies (20 atoms, 32 k-points, bands at 9 k-points): 10 min on 32 vCPUs (Intel Xeon).", "Our DFT code, r²SCAN single point with band energies (20 atoms, 48 k-points, bands at 4 k-points): 35 s on 4 vCPUs (Intel Xeon 6975P-C).", "Our DFT code, r²SCAN DFPT Γ-point phonons, permittivity and Born charges with their ground state (20 atoms, 72 k-points, further k-points of its own for the field's response): 14 s on one H100 GPU.", "pydefect, finite-size charge corrections, 12 runs: 2 to 4 s each on 4 vCPUs (AMD EPYC), summing to 35 s.", "Its runs, timed or not, include those on the perfect crystal, and any on an element, but not those behind its hull of competing phases."]}}